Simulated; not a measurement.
{"formula": "SrLaCu3", "space_group": "Cmcm", "property": "Bader charges", "method": {"name": "r²SCAN, with Bader's analysis of the density", "program": "our DFT code", "known_error": "In our tests on over 100 crystals, our DFT code's and VASP's mean charges of an element differed by 0.01 e in the median, and by about 0.3 e at most, in perchlorates, where our DFT code's match a calculation with all the electrons."}, "notes": ["Sites are numbered by element in the order of the structure's list, and are given only where an element's atoms differ by 0.05 e or more.", "A Bader charge is not an oxidation state: in a salt it's usually smaller, and in an alloy it also counts how the atoms share the space.", "Our own script averages the atoms' charges, and gives any maximum of the density on a bond between two like atoms of a non-metal or metalloid to those atoms.", "Electrons between the atoms, as in an electride, count as an atom's unless the density has a maximum there."], "structure": {"cell": {"a": 4.023, "b": 28.076, "c": 4.288}, "sites": [["Sr", "4c", 0, 0.1948, 0.25], ["La", "4c", 0, 0.935, 0.25], ["Cu", "4c", 0, 0.349, 0.25], ["Cu", "4c", 0, 0.5216, 0.25], ["Cu", "4c", 0, 0.6089, 0.25]], "relaxed_in": "r²SCAN", "starting_structure": "a calculated one from the Alexandria database"}, "values": {"mean_charges_e": {"Sr": 1.16, "La": 1.44, "Cu": -0.87}, "charges_of_unlike_sites_e": {"Cu1": -1.17, "Cu2": -0.72, "Cu3": -0.72}, "mean_basin_volumes_Å3": {"Sr": 25.3, "La": 23.3, "Cu": 24.1}}, "ground_state": {"method": "r²SCAN", "program": "our DFT code", "energy_above_hull_meV_per_atom": 34, "magnetic_order": "none"}, "run_times": {"this_property": ["Our DFT code, r²SCAN single point with Bader charges (10 atoms, 480 k-points): 16 s on 16 vCPUs (AMD EPYC)."]}}